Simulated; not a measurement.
{"fragment": "IrCl3", "formula": "IrCl3", "covered_by": "CH3*, 8 in the cell, or 7.8 a nm²", "face": "Ir(111)", "about": "Part of a network of reactions for the thermal atomic layer deposition of Ir on itself. The slab was cut from the crystal at rev-vdW-DF2's lattice (a = 3.859 Å), and is 11.1 Å thick, with its lowest 67% of atoms held. In rev-vdW-DF2's tests of this slab with Cl, CO and an adatom, a finer k-mesh than the energies' moved an energy of adsorption by up to 0.02 eV (1.0%), a wider cell (where the site was the same) by 0.05 eV (2.3%), and more held layers by 0.06 eV (2.9%), where the percentages are of those energies' mean size.", "method": "Plane-wave PAW DFT in our DFT code. rev-vdW-DF2 made the structures and vibrations, from starts that learned potentials proposed, and r²SCAN+rVV10, optB88-vdW and RPBE are single points on those structures. optB88-vdW is close kin to rev-vdW-DF2, so their agreement shows little. RPBE has no dispersion, so it binds large fragments too weakly, to the slab and to each other. A star marks what is adsorbed. Energies are electronic, with no zero-point energy unless they say so. PET-MAD ran with D3 dispersion. The slab is Ir96, with its lowest 64 atoms held, in a cell of 1.03 nm² by 30 Å, with a dipole correction. Its k-mesh is 2×2 shifted for structures and 3×3 shifted for energies, which are extrapolated from a Gaussian smearing of 0.2 eV. Each energy had a search for lower electronic states. rev-vdW-DF2's also tested for a magnet, and the other methods have spin only where it found one. In a bond or a structure the slab's atoms are marked (s) and the layer's (l), and z is from the slab's highest atom under the layer alone. Atoms count as bonded within 1.22 times the sum of their covalent radii plus 0.1 Å, and hollows of different stacking aren't told apart. Wavenumbers are with the slab held still, so by the reduced mass the stretch of a bond to one of its atoms is too low, by up to about half where that atom is much the lighter. The layer is held still too, so the stretch of a heavy atom's bond to one of its light atoms can be several times too low. The layer's copies are spectators, and whatever the equation names is added to them. Every structure has that same count, which stay whole on the slab but are arranged anew, and its energy is taken against the layer alone, as its own search arranged it, which needn't be the lowest way. What is added can squeeze the spectators into the rest of a small cell, which can cost more than on a wide face at this coverage. Only a metal atom that is added, bare or in a complex, may bond to spectators, and not if one of its ligands is their like. Any other bond to one counts as another species, and so as another step. Whether such a layer would form, or last at a process's temperature, isn't tested here.", "the_layer_alone_in_rev-vdW-DF2": {"copies_by_their_bonds": {"C to 1 Ir": 8}}, "known_errors": ["Against 9 binding energies of H, O and small molecules on Ru, Rh and Ir, derived from measurements, the mean absolute error was 0.33 eV (29% of the mean size) in rev-vdW-DF2, 0.49 (43%) in r²SCAN+rVV10, 0.33 (29%) in optB88-vdW and 0.29 (25%) in RPBE. In rev-vdW-DF2, all of them were too strong. RPBE's error is mostly that of NH₃ and two alkanes, which it binds too weakly or not at all. In rev-vdW-DF2, 7 differences between them of over 0.2 eV (0.61 on average) were 25% off, and 100% had the right sign. So rev-vdW-DF2 missed our pass mark (0.2 eV and 25%, with differences under 50% off and 85% right in sign). Trends between faces are barely tested. No measured case had a halogen, a precursor or a large ligand, or was on Mo or a compound.", "In all 26 whole reactions that were checked against tabulated enthalpies (of metal halides, carbonyls and RuO₄), all four methods put the way from the gaseous precursor to the film too far uphill, by a mean 1.6 to 1.9 eV a molecule (47% to 57% of the mean size). Their spread doesn't show this error, and how it's shared among the steps is unknown.", "That check is of clean faces. Among spectators only two values were checked, water's binding among O on Ru and CO's barrier to burning among O on Rh (with 0.44 of a layer, against the measured 0.5), and the mean absolute error was 0.18 eV (20% of the mean size) in rev-vdW-DF2, 0.33 (37%) in r²SCAN+rVV10, 0.18 (21%) in optB88-vdW and 0.27 (30%) in RPBE. These are too few for a pass.", "A lower arrangement may exist. A fragment that is no step's reactant has seldom had such a start.", "Of 161 random states and tops on covered faces, a search twice as long from another seed found one lower by over 0.1 eV for 29 (18%), by 1.12 eV at most, and only a higher one for 25. It found one for 1 of the 2 that had none.", "In 14 random cases with no spin in the narrower cells, VASP's r²SCAN+rVV10 gave the saddles' heights over their two ends within 0.008 eV of this program's on average (1.0% of their mean size), and 0.04 eV at worst."], "search": "The learned potential PET-MAD relaxed 56 starts, and then 32 changes to the lowest. The starts brought the free molecule down onto the layer or into a hole in it, or took its poses from the clean face, so a lower form may lie behind a barrier. Some were set aside, as a spectator broke up (3 starts); a spectator rose out of contact with the slab (2 starts). Another learned potential relaxed the lowest again. DFT relaxed 6 of the proposed structures.", "reaction": "IrCl3(g) → IrCl3*", "its_energy_eV": {"covered": {"rev-vdW-DF2": -2.35, "r²SCAN+rVV10": -2.85, "optB88-vdW": -1.94, "RPBE": 0.53, "range": "3.38 eV, 176% of their mean size (0.91 eV without RPBE)", "signs": "differ, but only by RPBE's"}, "clean": {"rev-vdW-DF2": -4.65, "r²SCAN+rVV10": -4.99, "optB88-vdW": -4.57, "RPBE": -3.06}}, "rise_from_the_clean_face_eV": {"rev-vdW-DF2": 2.31, "r²SCAN+rVV10": 2.15, "optB88-vdW": 2.63, "RPBE": 3.59, "range": "1.44 eV, 54% of their mean size (0.48 eV without RPBE)", "signs": "agree"}, "entrance": "PET-MAD pressed the molecule through the layer onto the slab and lifted it off in several ways, and DFT relaxed only the highest point of the lowest one or two, with the height of its centre held and springs that keep its bonds from stretching far, which can raise it. A point whose layer then moved by over 0.8 Å is passed over, so the easiest way in may be lower. It lay 4.3 Å from the slab, and at -0.39 eV against the free molecule in rev-vdW-DF2. So no clear barrier over the gas was seen, but the potential may hide one further in. The layer moved by up to 0.8 Å in that relaxation, so a point further in may lie higher.", "in_rev-vdW-DF2": {"bonded": "Ir to 3 Ir; Cl to 1 Ir (×2)", "bonded_on_the_clean_face": "Ir to 2 Ir; Cl to 1 Ir (×2)", "bonds_to_the_slab_Å": {"Ir1–Ir(s)": [2.57, 2.64, 2.92], "Cl2–Ir(s)": [2.49], "Cl3–Ir(s)": [2.34]}, "own_bonds_Å": {"Ir1–Cl2": 2.32, "Ir1–Cl3": 2.29, "Ir1–Cl4": 2.3}, "bader_charge_e": -0.63, "bader_charges_e": {"Ir1": 0.47, "Cl2": -0.37, "Cl3": -0.3, "Cl4": -0.42}, "work_function_eV": {"the_layer_alone": 4.86, "with_it": 5.42}, "wavenumbers_cm-1": "43 66 104 107 133 168 186 229 269 308 322 349", "to_the_nearest_spectators_Å": ["Cl3–H(l) 2.20", "Cl3–H(l) 2.37", "Ir1–H(l) 2.38"], "structure_Å": "Ir1 0.00 0.00 2.09; Cl2 -1.74 1.51 2.39; Cl3 1.91 -1.26 2.22; Cl4 0.18 0.02 4.39; Ir(s) -0.42 -1.43 -0.09; Ir(s) -1.76 0.94 -0.03; Ir(s) 0.95 0.89 -0.13; Ir(s) 2.32 -1.45 -0.08; H(l) 4.09 -1.23 2.50; H(l) 2.71 0.95 2.53; H(l) -1.91 -1.39 2.38"}, "doubts": ["Some of these results are doubtful; see the notes after them."], "notes_on_the_results": {"doubts": ["On PET-MAD 82 of 112 starts of IrCl3* on the clean face broke up, so it may split as it lands. Its state is only the lowest that stayed whole."]}, "run_times": ["a search for a fragment's layers with the learned potential PET-MAD (152 atoms): 4,405 s on 16 vCPUs (AMD EPYC).", "anneals by molecular dynamics, and relaxations with a learned potential, and not DFT (128 atoms): 128 s on one shared H100.", "relaxations with a learned potential, and not DFT, 2 runs (128 to 132 atoms): 1 to 3 s each on one shared H100.", "rev-vdW-DF2 relaxation of a slab in our DFT code, 10 runs (128 to 132 atoms): 72 to 597 s each on 16 vCPUs (AMD EPYC, Intel Xeon).", "rev-vdW-DF2 single point on a slab in our DFT code, with a search for lower electronic states, 5 runs (128 to 132 atoms): 64 to 1,850 s each on 16 vCPUs (AMD EPYC, Intel Xeon).", "a search for a fragment's poses with the learned potential PET-MAD (100 atoms): 907 s on 16 vCPUs (AMD EPYC).", "a search for a fragment's poses among spectators with the learned potential PET-MAD (132 atoms): 1,160 s on 16 vCPUs (AMD EPYC).", "r²SCAN+rVV10 single point on a slab in our DFT code, with a search for lower electronic states, 2 runs (128 to 132 atoms): 324 to 482 s each on 16 vCPUs (AMD EPYC).", "optB88-vdW single point on a slab in our DFT code, with a search for lower electronic states, 2 runs (128 to 132 atoms): 101 to 131 s each on 16 vCPUs (AMD EPYC, Intel Xeon).", "RPBE single point on a slab in our DFT code, with a search for lower electronic states, 2 runs (128 to 132 atoms): 74 to 92 s each on 16 vCPUs (AMD EPYC).", "rev-vdW-DF2 force constants of an adsorbate by finite differences in our DFT code (132 atoms): 590 s on 16 vCPUs (AMD EPYC).", "rev-vdW-DF2 relaxation with a molecule's height held in our DFT code, with the learned potential PET-MAD choosing the steps, 2 runs (132 atoms): 494 to 1,152 s each on 16 vCPUs (AMD EPYC).", "rev-vdW-DF2 single point on a slab in our DFT code, with a search for lower electronic states (132 atoms): 364 s on 32 vCPUs (AMD EPYC).", "r²SCAN+rVV10 single point on a slab in our DFT code, with a search for lower electronic states (132 atoms): 870 s on 32 vCPUs (AMD EPYC).", "optB88-vdW single point on a slab in our DFT code, with a search for lower electronic states (132 atoms): 318 s on 32 vCPUs (AMD EPYC).", "RPBE single point on a slab in our DFT code, with a search for lower electronic states (132 atoms): 181 s on 32 vCPUs (AMD EPYC)."]}